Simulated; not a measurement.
{"formula": "Rb4VS4", "space_group": "P4_2/nmc", "property": "Bader charges", "method": {"name": "r²SCAN+rVV10, with Bader's analysis of the density", "program": "our DFT code", "known_error": "In our tests on over 100 crystals, our DFT code's and VASP's mean charges of an element differed by 0.01 e in the median, and by about 0.3 e at most, in perchlorates, where our DFT code's match a calculation with all the electrons."}, "notes": ["A Bader charge is not an oxidation state: in a salt it's usually smaller, and in an alloy it also counts how the atoms share the space.", "Our own script averages the atoms' charges, and gives any maximum of the density on a bond between two like atoms of a non-metal or metalloid to those atoms.", "The remaining notes are on the crystal's structure and ground state.", "Without a U, the gap in r²SCAN+rVV10 of a compound with moments on an open d shell can be several times too narrow.", "r²SCAN+rVV10 can choose the wrong magnetic order, or give one to a crystal that really has none."], "caution": "The crystal's structure or ground state is in some doubt; see the notes after the results.", "values": {"mean_charges_e": {"Rb": 0.81, "V": 1.56, "S": -1.2}, "mean_basin_volumes_Å3": {"Rb": 29.7, "V": 10.1, "S": 39.0}}, "structure": {"origin_choice": 2, "cell": {"a": 9.09, "c": 6.933}, "sites": [["Rb", "8g", 0.25, 0.0286, 0.6014], ["V", "2a", 0.75, 0.25, 0.75], ["S", "8g", 0.25, 0.5441, 0.0759]], "relaxed_in": "r²SCAN+rVV10", "starting_structure": "a calculated one from the Alexandria database"}, "ground_state": {"method": "r²SCAN+rVV10", "program": "our DFT code", "energy_above_hull_meV_per_atom": 0, "magnetic_order": "ferromagnetic", "kind_of_order_is_decided_in_this_method": false}, "notes_on_the_results": {"notes": ["The remaining notes are on the crystal's structure and ground state.", "The magnetic order is undecided, since the lowest states are too close to rank with confidence.", "The gap depends on the order: in r²SCAN+rVV10 and on the same k-points, another state, with opposed spins and no net moment, has a gap that is 0.08 eV wider."]}, "run_times": {"this_property": ["Our DFT code, r²SCAN+rVV10 single point with Bader charges (18 atoms, 64 k-points, spin-polarised): 41 s on 16 vCPUs (Intel Xeon)."]}}